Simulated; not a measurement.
{"formula": "ZnGeSe2", "space_group": "P3m1", "property": "piezoelectric response", "method": {"name": "r²SCAN+rVV10, from the Berry phases and stresses of strained cells, the Born charges and the vibrations at Γ, at 0 K, with the response to a field in r²SCAN", "program": "dft", "known_error": "In our tests of r²SCAN on three crystals like wurtzite, d₃₃ was 2 to 20% from the measured one, and a soft crystal's coefficients, or those whose electrons' and atoms' parts largely cancel, can be much further off."}, "notes": ["The coefficients are the independent ones of one domain, in Voigt's notation, with x along a and y in the plane of a and b. e is for a held strain, and d for a free crystal. Both change sign in the inverted crystal.", "The remaining notes are on the crystal's structure and ground state.", "The gap in r²SCAN+rVV10 is typically 20 to 30% too narrow, by our tests."], "values": {"largest_longitudinal_e_C_per_m2": 1.12, "largest_longitudinal_d_pC_per_N": 17.4, "largest_shear_d_pC_per_N": 24.4, "size_of_hydrostatic_d_pC_per_N": 13.1, "largest_longitudinal_g_mV_m_per_N": 114, "largest_thickness_coupling_k2_percent": 11.5, "largest_shear_thickness_coupling_k2_percent": 5.6, "largest_clamped_film_e31f_C_per_m2": 0.73, "largest_harvesting_figure_GPa": 2.1, "e_C_per_m2": {"e15": 0.21, "e22": 0.41, "e31": 0.24, "e33": 1.12}, "d_pC_per_N": {"d15": 16.6, "d22": 8.9, "d31": -2.1, "d33": 17.4}, "elastic_constants_GPa": {"C11": 104, "C12": 37.7, "C13": 31.1, "C33": 72.0, "C44": 24.8, "C14": 11.2}}, "structure": {"cell": {"a": 3.956, "c": 6.824}, "sites": [["Zn", "1a", 0, 0, 0], ["Ge", "1b", "1/3", "2/3", 0.4452], ["Se", "1a", 0, 0, 0.6378], ["Se", "1c", "2/3", "1/3", 0.1261]], "relaxed_in": "r²SCAN+rVV10", "starting_structure": "a calculated one from the Alexandria database"}, "ground_state": {"method": "r²SCAN+rVV10", "program": "dft", "energy_above_hull_meV_per_atom": 82, "magnetic_order": "none"}, "notes_on_the_results": {"notes": ["The longitudinal e is largest in size along c, at +1.12 C/m². Of that, +0.74 comes from the electrons with the atoms held, and +0.38 from the atoms' shifts, to which the vibration at 127 cm⁻¹ (77% Se and 21% Ge, by kinetic energy) gives +0.69.", "A plate's most nearly longitudinal thickness vibration has a coupling k² of up to 11.5%, with the plate's normal along c. Along it, the static permittivity with the cell held is 15.1, and the stiffness against stretching is 72 GPa. A shear thickness vibration's k² is up to 5.6%, with the normal along (x, y, z) = (0.00, −0.65, 0.76). Its motion is along (x, y, z) = (0.00, 0.63, 0.78), with an e of 0.54 C/m² in size and a stiffness at zero field of 27.3 GPa. The static permittivity along that normal is 20.5.", "In a film that its substrate holds in the plane, the transverse coefficient e₃₁,f, which is the charge on its faces for a stretch in the plane, is up to 0.73 C/m² in size, with the film's normal along (x, y, z) = (0.00, −1.00, 0.07). With that normal, e₃₁,f is +0.73 C/m² for a stretch along (x, y, z) = (1.00, 0.00, 0.00), against +0.18 for one across that. Of the +0.73, +0.76 comes from the electrons with the atoms held, and −0.03 from the atoms' shifts. The harvesting figure e₃₁,f²/ε is up to 2.1 GPa, with the normal along (x, y, z) = (0.00, −0.99, 0.10), where e₃₁,f is 0.72 C/m² in size and the film's relative permittivity is 28.3.", "In size, the largest longitudinal d is 17.4 pC/N, along c. The largest voltage coefficient g of a plate with electrodes on its faces, which is d over the free crystal's permittivity, both along its normal, is 114 mV m/N, along c. The largest shear coefficient of any cut is 24.4 pC/N in size, with the field along a, and the shear in a plane that contains the field. The hydrostatic coefficient, which is the polarisation that an equal pressure on all sides gives, is 13.1 pC/N in size. For a field along the polar axis, in whichever sense gives the larger result, the least of the three principal strain coefficients is −2.1 pC/N."]}, "run_times": {"this_property": ["r²SCAN+rVV10 finite-difference Γ-point phonons with their ground state (4 atoms, 196 k-points): 15 s on 16 vCPUs (Intel Xeon).", "r²SCAN DFPT permittivity and Born charges with their ground state (4 atoms, 196 k-points, 600-point k-mesh for the density and further k-points of its own for the field's response): 63 s on 4 vCPUs (Intel Xeon).", "r²SCAN+rVV10 single point with Berry-phase polarisation, 5 runs (4 atoms, 405 k-points): 8 to 18 s each on 4 vCPUs (Intel Xeon), summing to 75 s.", "Together these used 13 vCPU-minutes."]}}